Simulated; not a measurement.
{"formula": "Pb4Ga4GeS12", "space_group": "P-42_1c", "property": "relaxed structure and ground state", "method": {"name": "LAK", "program": "VASP 6.6.1", "in_general": "The crystal is relaxed with density functional theory in VASP, a plane-wave PAW code, using LAK, a meta-GGA functional, with spin. DFT starts from a learned potential's guess (PET-MAD or PET-OMat) where that lies near the starting structure, and from the starting structure too where the guess goes far. A few collinear magnetic orders are tried wherever a moment survives, and the relaxation keeps the starting symmetry unless such an order lowers it. All this is at 0 K, for perfectly ordered crystals, without zero-point energy, spin–orbit coupling, a Hubbard U or long-range dispersion forces. VASP gives the energies, forces and stresses, and our own optimiser moves the atoms and the cell, with the stress corrected for the finite cutoff.", "caveats": ["Spin–orbit coupling, which is left out, may narrow this gap. In our tests on 186 insulators with lead, pooled over methods from PBE and r²SCAN to hybrids and G₀W₀, it took 0.3 eV off the gap in the median, and up to 1.4."]}, "values": {"volume_Å3_per_atom": 25.47, "density_g_per_cm3": 4.86, "formation_energy_eV_per_atom": -0.801, "band_gap_eV": 2.94, "least_direct_gap_eV": 3.07, "magnetic_order": "none"}, "structure": {"cell": {"a": 12.973, "c": 6.356}, "sites": [["Pb", "8e", 0.0076, 0.3159, 0.407], ["Ga", "8e", 0.149, 0.7646, 0.9647], ["Ge", "2a", 0, 0, 0], ["S", "8e", 0.0219, 0.6413, 0.9747], ["S", "8e", 0.0937, 0.0961, 0.221], ["S", "8e", 0.1911, 0.793, 0.3118]], "relaxed_in": "LAK", "starting_structure": "a measured one from the Crystallography Open Database", "before_relaxation": {"space_group": "P-42_1c", "cell": {"a": 12.673, "c": 6.128}, "sites": [["Pb", "8e", 0.0106, 0.3139, 0.4118], ["Ga", "8e", 0.1482, 0.7645, 0.9509], ["Ge", "2a", 0, 0, 0], ["S", "8e", 0.0176, 0.6401, 0.9641], ["S", "8e", 0.0933, 0.0957, 0.2388], ["S", "8e", 0.1912, 0.797, 0.3044]]}}, "measured": ["Measured at an unlisted temperature: a = 12.673 Å and c = 6.128 Å (Chen et al., Inorganic Chemistry, 2013; COD 4335589). The relaxed volume is 8.7% larger. In the measured cell, the relaxed fractional coordinates put every atom within 0.11 Å of its measured place."], "notes_on_the_results": {"notes": ["Relaxed Pb₄Ga₄GeS₁₂: space group P-42_1c, 42 atoms in the primitive cell, 25.47 Å³ per atom, 4.86 g/cm³", "Neighbours: Pb has 5 S at 2.83 to 3.28 Å [1 more S at 3.54 Å]. Ga has 4 S (1 at 2.29, 2 at 2.30 and 1 at 2.31 Å) [GaS₄ tetrahedron, angles 105 to 116°]. Ge has 4 S at 2.24 Å [GeS₄ tetrahedron, angles 102 to 113°]. S1 has 1 Ga at 2.30 Å and 3 Pb (1 at 2.83, 1 at 2.89 and 1 at 3.22 Å). S2 has 1 Ge at 2.24 Å, 1 Ga at 2.29 Å (Ge–S–Ga 106°) and 1 Pb at 3.28 Å. S3 has 2 Ga at 2.30 and 2.31 Å (112° apart) and 1 Pb at 3.00 Å. The shortest Pb–Ga distance is 3.58 Å, Ga–Ge 3.62 Å and Ga–Ga 3.82 Å.", "Formation energy: −0.801 eV per atom, from fcc Pb (space group Fm-3m), α-Ga (space group Cmce), Ge (space group Fd-3m) and orthorhombic S₈ (space group Fddd).", "Magnetism: no moments survive from a start with parallel spins.", "Band gap (LAK): 2.94 eV, indirect, from M to A. The least direct gap is 3.07 eV, at A. Spin–orbit coupling, which is left out, may narrow this gap. In our tests on 186 insulators with lead, pooled over methods from PBE and r²SCAN to hybrids and G₀W₀, it took 0.3 eV off the gap in the median, and up to 1.4."]}, "run_times": {"this_calculation": ["The learned potential PET-MAD, first guess at the structure, which DFT may not use (42 atoms): 26 s on 4 vCPUs (AMD EPYC).", "VASP, LAK single point (42 atoms, 4 k-points, spin-polarised, light settings): 30 min on 4 vCPUs (AMD EPYC).", "VASP, LAK single point (42 atoms, 24 k-points): 15 min on 16 vCPUs (AMD EPYC).", "The learned potential PET-OMat, finite-difference Hessian to precondition DFT's relaxation (42 atoms): 11 s on 4 vCPUs (Intel Xeon).", "VASP, LAK relaxation (42 atoms, 4 k-points, 10 steps): 38 min on 16 vCPUs (Intel Xeon).", "VASP, LAK single point with band energies (42 atoms, 8 k-points, bands at 68 k-points): 80 min on 16 vCPUs (AMD EPYC).", "Together these used 37 vCPU-hours."]}}